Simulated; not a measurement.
{"formula": "AgH3F6", "space_group": "P-1", "property": "orbital make-up of the electronic states", "method": {"name": "r²SCAN+rVV10, with Löwdin's projections of the states", "program": "our DFT code", "known_error": "In our tests on 61 crystals, our DFT code and VASP agreed within 0.05 eV on a centre and 1 point on a share nine times in ten, but another choice of orbitals often changes a share by 10 to 60% of itself, and typically moves a centre by 0.1 eV, or by 0.3 for an early metal's d and 0.7 for a metal's p."}, "notes": ["Our DFT code projects the states on free atoms' orbitals, made orthogonal by Löwdin's method, and our own script averages over energy, so counts and shares are approximate.", "A shell's centre is the mean energy of the middle 80% of its filled states, over all its element's atoms, and its marks are the means around their 10% and 90% points. Its count includes its share of the bonds, so a formally empty shell has one too.", "What a shell has below the lowest energy that is counted, as in the 2s bands of N, O and F, is left out, so its count can be short.", "Energies are from the valence-band top, and states are counted down to −12 eV. A shell may have gaps between its marks, so its centre is a mean and needn't be a level. Weight in a distant band can pull a mark far out, and the centre too.", "The shares of the highest filled and the lowest empty state are means over any states that are degenerate with them. Those within 0.3 eV can differ, since a flatter band nearby can outweigh that state.", "The rest of the states lies in shells that aren't named, such as most elements' outer s, or in no orbital, as between the atoms. Most metals' empty p shells aren't projected on, so their neighbours' counts and shares take in part of that weight.", "The remaining notes are on the crystal's structure and ground state.", "In our tests on oxides and fluorides of Cu or Ag that is beyond divalent, the gap in r²SCAN+rVV10 was typically 45 to 65% narrower than HSE06's, which may itself be too wide."], "values": {"filled_shells": {"Ag 4d": {"electrons_per_atom": 8.9, "centre_eV": -3.18, "lower_mark_eV": -5.7, "upper_mark_eV": -0.6}, "H 1s": {"electrons_per_atom": 0.3, "centre_eV": -5.91, "lower_mark_eV": -6.8, "upper_mark_eV": -4.1}, "F 2p": {"electrons_per_atom": 5.6, "centre_eV": -2.52, "lower_mark_eV": -5.7, "upper_mark_eV": -0.8}}, "shares_within_0.3_eV_of_the_valence_band_top_percent": {"F 2p": 60, "Ag 4d": 38, "the rest": 2}, "shares_within_0.3_eV_of_the_conduction_band_bottom_percent": {"F 2p": 50, "Ag 4d": 44, "the rest": 5}, "shares_of_the_highest_filled_state_percent": {"F 2p": 58, "Ag 4d": 39, "the rest": 3}, "shares_of_the_lowest_empty_state_percent": {"F 2p": 50, "Ag 4d": 45, "the rest": 5}}, "structure": {"cell": {"a": 5.137, "b": 5.836, "c": 7.273, "alpha": 95.41, "beta": 98.79, "gamma": 98.04}, "sites": [["Ag", "1a", 0, 0, 0], ["Ag", "1e", -0.5, -0.5, 0], ["H", "2i", -0.0068, 0.5058, 0.3069], ["H", "2i", 0.2553, 1.0047, 0.6185], ["H", "2i", 0.7514, 0.7377, 0.5803], ["F", "2i", 0.2837, 0.4228, 0.7588], ["F", "2i", 0.2091, -0.0829, 0.717], ["F", "2i", 0.1525, 0.7304, 0.0541], ["F", "2i", 0.173, 0.4944, 0.3608], ["F", "2i", 0.3102, 0.1186, 0.4437], ["F", "2i", 0.3572, 0.1986, 0.0795]], "relaxed_in": "r²SCAN+rVV10", "starting_structure": "a calculated one from the Alexandria database"}, "ground_state": {"method": "r²SCAN+rVV10", "program": "our DFT code", "energy_above_hull_meV_per_atom": 27, "magnetic_order": "none"}, "run_times": {"this_property": ["Our DFT code, r²SCAN+rVV10 single point with density of states (20 atoms, 120 k-points, 880-point k-mesh for the density of states): 65 s on 16 vCPUs (Intel Xeon)."]}}